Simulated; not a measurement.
{"formula": "Li2GeF6", "space_group": "P4_2/mnm", "property": "point defect", "of": {"defect": "Ga on Ge's site"}, "method": {"name": "HSE06 supercell at one k-point, with the atoms held where r²SCAN left them after a search in PBEsol, and corrected for its size", "program": "VASP 6.6.1, with our DFT code for the band gap and the permittivities, and pydefect 0.10.1 for the correction", "known_error": "Only two deep acceptors' levels were checked, which were 0.06 and 0.13 eV deeper than measured; it binds localised holes less deeply than our study in r²SCAN, by up to 2 eV in the widest gaps."}, "notes": ["Charges from +1 to −1 were calculated, in a supercell of 90 atoms whose images lie 9.9 Å apart. There, at one mean-value k-point, away from Γ, VASP relaxed nine defect structures with PBEsol, and then, with r²SCAN, the best at each charge that the defect held. A relaxation stops, often at its first step in the second functional, once it is predicted to gain under 4 meV more in the first or 8 meV in the second, and that gain is counted. One that runs out of steps may have up to 50 meV left. The size correction (after Kumagai and Oba) uses a static permittivity of 5.6 to 6.3 by axis.", "No charge more negative than −1 was calculated, so any level at which this Ga takes electrons into its own s shell is missing. Only the nearest neighbours are listed, so longer bonds may be left out.", "The remaining notes are on the crystal's structure and ground state.", "The gap of a halide in r²SCAN is typically 25 to 35% too narrow, by our tests."], "caution": "Some of these results are doubtful; see the notes after them.", "values": {"host_band_gap_eV": 8.81, "stable_charges": [0, -1], "further_charges_may_be_stable": true, "transition_levels": [{"charges": "0/-1", "above_valence_band_eV": 1.32, "below_conduction_band_eV": 7.49}]}, "structure": {"cell": {"a": 4.558, "c": 8.756}, "sites": [["Li", "4e", 0, 0, 0.3384], ["Ge", "2a", 0, 0, 0], ["F", "4f", 0.2805, 0.2805, 0], ["F", "8j", 0.3096, 0.3096, 0.3493]], "relaxed_in": "r²SCAN", "starting_structure": "a calculated one from the Materials Project"}, "ground_state": {"method": "r²SCAN", "program": "our DFT code", "energy_above_hull_meV_per_atom": 0, "magnetic_order": "none"}, "notes_on_the_results": {"notes": ["VASP then ran HSE06 on two of the defect's structures and on the perfect cell, with the atoms held. Those are the states that were stable in r²SCAN or might become so, and the hybrid hasn't tested any other charge. The valence-band top is the perfect cell's highest level, moved by r²SCAN's step from its k-point to the true top, and the gap of 8.8 eV is HSE06's by our DFT code.", "As the Fermi level rises through the gap, the defect's charge goes from 0 to −1. (0/−1) lies 1.32 eV above the valence-band top and 7.49 eV below the conduction-band bottom. No positive state was found to be stable in the gap (but no starting structure put a second hole into the first one's distortion).", "Counting from the valence-band top, the study from r²SCAN's energies, in the same gap, has (0/−1) at 3.24 eV. That study's energy at a charge of 0 isn't plain r²SCAN's, whose self-interaction tends to spread a carrier. The trapped hole's energy is taken from its orbital, as calculated in the same structure without that carrier.", "At a charge of −1, it has 6 F at 1.90 Å, where Ge had 6 F at 1.80 Å. At a charge of 0, with one unpaired electron and 82% of the atoms' spin on one F, it has 5 F at 1.80 to 1.86 Å, where Ge had 6 F at 1.80 Å (of which 1 F is now 2.31 Å away), and lies 0.3 Å off the site.", "With self-interaction taken out, the study in r²SCAN traps a hole 3.24 eV from the valence-band top, at a charge of 0. Methods can differ by half an eV or more on such a carrier, even on one structure.", "HSE06 often makes so wide a gap too narrow, by a few tenths of an eV or, in the widest, by over 2 eV, so levels may lie further from one edge or both than is given, and one just inside the true gap may be missed."]}, "run_times": {"this_property": ["Our DFT code, r²SCAN single point (18 atoms, 75 k-points): 6 s on 4 vCPUs (AMD EPYC).", "Our DFT code, HSE06 single point with band energies (18 atoms, 32 k-points, bands at 1 k-point): 19 s on 16 vCPUs (Intel Xeon).", "Our DFT code, r²SCAN single point with band energies (18 atoms, 128 k-points, bands at 4 k-points): 16 s on 4 vCPUs (Intel Xeon).", "Our DFT code, r²SCAN DFPT Γ-point phonons, permittivity and Born charges with their ground state (18 atoms, 75 k-points, further k-points of its own for the field's response): 36 s on 16 vCPUs (AMD EPYC).", "pydefect, finite-size charge corrections, 16 runs: 2 to 3 s each on 4 vCPUs, summing to 35 s.", "Its runs, timed or not, include those on the perfect crystal, and the semilocal search for the defect's structures."]}}